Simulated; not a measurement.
{"formula": "ZrIrB4", "space_group": "Pbam", "property": "orbital make-up of the electronic states", "method": {"name": "r²SCAN, with Löwdin's projections of the states", "program": "our DFT code", "known_error": "In our tests on 61 crystals, our DFT code and VASP agreed within 0.05 eV on a centre and 1 point on a share nine times in ten, but another choice of orbitals often changes a share by 10 to 60% of itself, and typically moves a centre by 0.1 eV, or by 0.3 for an early metal's d and 0.7 for a metal's p."}, "notes": ["Our DFT code projects the states on free atoms' orbitals, made orthogonal by Löwdin's method, and our own script averages over energy, so counts and shares are approximate.", "A shell's centre is the mean energy of the middle 80% of its filled states, over all its element's atoms, and its marks are the means around their 10% and 90% points. Its count includes its share of the bonds, so a formally empty shell has one too.", "Energies are from the Fermi level, and states are counted down to −12 eV, or −17 for Zr 4d and B 2p. A shell may have gaps between its marks, so its centre is a mean and needn't be a level. Weight in a distant band can pull a mark far out, and the centre too.", "Densities of states are of both spins, and are converged to about 5%, except beside narrow peaks and in dips. Those at the Fermi level are averaged over about 0.1 eV, so beside a steep edge they take in its tail.", "The rest of the states lies in shells that aren't named, such as most elements' outer s, or in no orbital, as between the atoms. Most metals' empty p shells aren't projected on, so their neighbours' counts and shares take in part of that weight.", "These states are calculated without spin–orbit coupling, which would split Ir 5d."], "structure": {"cell": {"a": 5.902, "b": 11.449, "c": 3.437}, "sites": [["Zr", "4g", 0.1287, 0.1476, 0], ["Ir", "4g", 0.1415, 0.4016, 0], ["B", "4h", 0.0303, 0.6932, 0.5], ["B", "4h", 0.1171, 0.5473, 0.5], ["B", "4h", 0.1299, 0.968, 0.5], ["B", "4h", 0.1989, 0.8121, 0.5]], "relaxed_in": "r²SCAN", "starting_structure": "a calculated one from the Alexandria database"}, "values": {"filled_shells": {"Zr 4d": {"electrons_per_atom": 2.8, "centre_eV": -4.42, "lower_mark_eV": -9.7, "upper_mark_eV": -0.7}, "Ir 5d": {"electrons_per_atom": 7.6, "centre_eV": -4.82, "lower_mark_eV": -8.3, "upper_mark_eV": -1.6}, "B 2p": {"electrons_per_atom": 2.6, "centre_eV": -6.09, "lower_mark_eV": -11.0, "upper_mark_eV": -2.2}}, "states_at_the_fermi_level_per_eV_per_atom": 0.32, "mean_states_per_eV_per_atom_in_ranges_from_the_fermi_level": {"−1.5 to 0 eV": 0.23, "−0.3 to 0 eV": 0.24, "0 to 0.3 eV": 0.32, "0 to 1.5 eV": 0.31}, "shares_at_the_fermi_level_percent": {"Zr 4d": 36, "Ir 5d": 32, "B 2p": 28, "the rest": 3}, "states_at_the_fermi_level_per_eV_per_atom_of_its_element": {"Zr 4d": 0.69, "Ir 5d": 0.61, "B 2p": 0.13}}, "ground_state": {"method": "r²SCAN", "program": "our DFT code", "energy_above_hull_meV_per_atom": 68, "magnetic_order": "none"}, "notes_on_the_results": {"notes": ["Within 1.5 eV of the Fermi level the density of states, per eV and atom and averaged over about 0.1 eV, is highest (0.46) at +1.40 eV. Within 1.5 eV of the Fermi level it is lowest (0.13) at the lower end of that range."]}, "run_times": {"this_property": ["Our DFT code, r²SCAN single point with density of states (24 atoms, 180 k-points, 1,254-point k-mesh for the density of states): 29 s on 16 vCPUs (AMD EPYC)."]}}